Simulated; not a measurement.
{"formula": "ZnBeS2", "space_group": "I-42d", "property": "band gap under pressure", "method": {"name": "r²SCAN, from cells of slightly less and more volume with the shape and atoms relaxed, at 0 K", "program": "dft", "known_error": "In our tests of r²SCAN on nine mostly stiff crystals without moments, the gap's dE/d ln V was on average 1.0 eV from the measured one and its dE/dP 7 meV per GPa, though a soft crystal's error per GPa can be many times that."}, "notes": ["The remaining notes are on the crystal's structure and ground state.", "The gap in r²SCAN is typically 20 to 30% too narrow, by our tests."], "structure": {"cell": {"a": 5.152, "c": 10.126}, "sites": [["Zn", "4a", 0, 0, 0], ["Be", "4b", 0, 0, 0.5], ["S", "8d", 0.284, 0.25, 0.125]], "relaxed_in": "r²SCAN", "starting_structure": "a calculated one from the Alexandria database"}, "values": {"gap_slope_with_pressure_meV_per_GPa": -27.4, "gap_slope_with_log_volume_eV": 2.4, "least_direct_gap_slope_with_log_volume_eV": 2.4, "hydrostatic_bulk_modulus_GPa": 87.5}, "ground_state": {"method": "r²SCAN", "program": "dft", "energy_above_hull_meV_per_atom": 12, "band_gap_eV": 3.56, "magnetic_order": "none"}, "notes_on_the_results": {"notes": ["With 2% less and more volume (steps of 0.02 in ln V), and the shape and atoms relaxed, the pressure changes by +1.82 and −1.68 GPa, which is a bulk modulus of 87.5 GPa. Each 1% of volume changes a by 0.32% and c by 0.36%.", "The r²SCAN gap changes by −49 meV when squeezed and by +47 meV when stretched, so dE/d ln V is 2.40 eV and dE/dP is −27.4 meV per GPa.", "The gap stays direct, so the least direct gap has nearly the same slope."]}, "run_times": {"this_property": ["r²SCAN relaxation in a fixed cell, 5 runs (8 atoms, 288 k-points): from 12 s to 34 s (both of those: 3 steps) on 4 vCPUs (AMD EPYC), summing to 92 s.", "r²SCAN single point with band energies, 3 runs (8 atoms, 75 k-points, bands at 21 k-points): 5 s each on 4 vCPUs (AMD EPYC), summing to 15 s.", "Together these used 7.1 vCPU-minutes."]}}